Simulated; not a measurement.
{"reaction": "ReCp(CO)2(NH3) → ReCp(CO)(NH3) + CO", "what": "Loss of CO from amminedicarbonyl(cyclopentadienyl)rhenium as a neutral molecule, in the gas", "ligands": {"Cp": "cyclopentadienyl", "CO": "carbonyl", "NH3": "ammine"}, "about": "Each species is calculated as one uncharged molecule in vacuum, in its lowest form found, whatever its form in a real solid, liquid or vapour. Molecules are chosen to fill series, and some have never been made.", "series": ["Loss of CO from ReCp(CO)2Z (Z neutral) as a neutral molecule, in the gas"], "method": {"program": "The DFT code, in Gaussian basis sets, with all electrons and scalar relativity (X2C).", "structures": "Shapes, conformers and spins were searched with the learned potential OrbMol-v2. The lowest few of each spin were then relaxed in PBE0-D3(BJ), which also gave the harmonic vibrations. That used x2c-TZVPPall on C and H, and the energies' basis on other atoms.", "energies": "Single points on those structures, each with a search for lower electronic states, in x2c-TZVPPall (quadruple zeta from K on) with added diffuse functions, and with no counterpoise correction. Open shells are unrestricted, and so is a singlet where that lowers it. Each species has the spin that is lowest in ωB97M-V, which is the main method. ωB97M(2) is a double hybrid. Its second-order term can fail badly for a partly filled d shell, above all in the first row.", "CCSD(T)": "On restricted Hartree–Fock orbitals, in x2c-TZVPPall, plus MP2's change on going to x2c-QZVPPall with added diffuse functions. Hf to Hg instead have cc-pwCVTZ-PP and cc-pwCVQZ-PP, with core potentials. The valence is correlated, with any shells just under it, and the rest is frozen. It isn't extrapolated to a complete basis.", "thermal_terms": "An ideal gas at 1 bar, of rigid rotors with PBE0-D3(BJ)'s unscaled harmonic vibrations. The entropy of modes under about 100 cm⁻¹ is damped by Grimme's formula. Only one conformer counts, so entropies and free energies of floppy molecules are rough. All the methods share these terms, and the spin–orbit shift.", "charges_and_bond_orders": "Intrinsic charges and spin populations come from the DFT code's own form of intrinsic atomic orbitals, and bond orders are Wiberg–Mayer indices in similar orbitals.", "spin_orbit_coupling": "Its shift is that of self-consistent two-component PBE0, in a triple-zeta basis with spin–orbit core potentials on heavy atoms. A light degenerate radical has its first-order lowering instead, and a free F, Cl or Br atom has its hydride's shift plus that lowering (an atom's from the DFT code's built-in PBE atom)."}, "check_against_measurements": "This reaction counts as unchecked, as the check had too few cases like it. On 25 measured binding enthalpies of neutral ligands (mostly CO on transition metals, and amines and ethers on group 13), ωB97M-V is off by a mean of 13 kJ/mol (12%), and misses the marks that were set beforehand.", "check_of_the_search": "Of 139 random reactions that were searched again, with 2.5 times the effort and other random starts, 0 of 263 species and 2 of 32 saddles came out over 4 kJ/mol lower. The largest fall in a barrier was 41 kJ/mol (13%). The reaction enthalpies moved by a mean of 0.1 kJ/mol (0.04%). That leaves out 1 whose repeat hadn't ended.", "products_less_reactants": {"enthalpy_at_298_K_kJ_per_mol": {"ωB97M-V": 259.0, "PBE0-D3(BJ)": 290.1, "r²SCAN-D4": 298.5, "ωB97M(2)": 267.1, "CCSD(T)": 252.7}, "agreement": "The 5 values agree on its sign. They span 46 kJ/mol, or 18% of ωB97M-V's.", "its_parts_kJ_per_mol": {"ωB97M-V electronic energy": 272.1, "spin–orbit shift": -3.7, "PBE0-D3(BJ) zero-point energy": -13.2, "heating to 298 K": 3.7}, "PBE0-D3(BJ)_entropy_at_298_K_J_per_mol_K": 162, "ωB97M-V_Gibbs_energy_at_1_bar_kJ_per_mol": {"298 K": 211, "500 K": 177, "700 K": 144}, "D3(BJ)_dispersion's_part_of_PBE0's_value_kJ_per_mol": 10.9}, "the_broken_bond_in_PBE0-D3(BJ)": {"ligand": "CO", "distances_Å": {"Re–C": 1.884}, "bond_order": 1.31, "relaxed_force_constant_N_per_m": 417, "ligand's_intrinsic_charge_e": -0.23, "ligand's_Bader_charge_e": -0.44, "electronic_energy_to_part_the_unrelaxed_fragments_kJ_per_mol": 361, "their_relaxation_afterwards_kJ_per_mol": {"the rest": -50, "the ligand": -8}}, "ceilings_on_the_rate": {"method": "A rough ceiling, as no path was searched: the equilibrium constant, times the rate at which the two products would rejoin if every collision of hard spheres 5 Å across did so, and at most kT/h. A barrier to rejoining, a change of spin or the need to line up makes the real rate lower, perhaps by powers of ten. It's the forward rate alone, in the high-pressure limit, so a small molecule at a reactor's pressure can be far slower, and a surface far faster. The rates aren't checked against measurements, and an error of 10 kJ/mol changes one 8-fold at 300 °C. The methods share their entropies, whose error can be tenfold too, and isn't in the spread.", "200 °C": {"log10_of_the_rate_per_s": {"ωB97M-V": -10.2, "PBE0-D3(BJ)": -13.6, "r²SCAN-D4": -14.5, "ωB97M(2)": -11.1, "CCSD(T)": -9.5}, "spread_across_methods_in_powers_of_ten": 5.1, "in_ωB97M-V": {"set_by": "the products' parting", "ΔH_kJ_per_mol": 258, "log10_of_the_prefactor_of_exp(−ΔH/RT)_per_s": 18.4}}, "300 °C": {"log10_of_the_rate_per_s": {"ωB97M-V": -5.2, "PBE0-D3(BJ)": -8.0, "r²SCAN-D4": -8.8, "ωB97M(2)": -5.9, "CCSD(T)": -4.6}, "spread_across_methods_in_powers_of_ten": 4.2, "in_ωB97M-V": {"set_by": "the products' parting", "ΔH_kJ_per_mol": 258, "log10_of_the_prefactor_of_exp(−ΔH/RT)_per_s": 18.3}}, "400 °C": {"log10_of_the_rate_per_s": {"ωB97M-V": -1.7, "PBE0-D3(BJ)": -4.1, "r²SCAN-D4": -4.8, "ωB97M(2)": -2.4, "CCSD(T)": -1.2}, "spread_across_methods_in_powers_of_ten": 3.6, "in_ωB97M-V": {"set_by": "the products' parting", "ΔH_kJ_per_mol": 257, "log10_of_the_prefactor_of_exp(−ΔH/RT)_per_s": 18.2}}}, "species": [{"species": "ReCp(CO)2(NH3)", "name": "amminedicarbonyl(cyclopentadienyl)rhenium", "formula": "C7H8NO2Re", "spin": "singlet", "spins_tried": ["singlet", "triplet", "quintet"], "starts_relaxed": {"by the learned potential": 36, "by DFT, until clearly higher": 5}, "in_PBE0-D3(BJ)": {"bonds_to_the_centre": [{"ligand": "Cp", "count": 1, "binds": "by 5 of its 5 possible donor atoms", "distances_Å": {"Re–C": [2.221, 2.223, 2.303, 2.305, 2.317]}, "sum_of_those_bonds'_orders": 1.43, "ligand's_intrinsic_charge_e": -0.37}, {"ligand": "CO", "count": 2, "distances_Å": {"Re–C": 1.884}, "bond_order": 1.31, "relaxed_force_constant_N_per_m": 417, "ligand's_intrinsic_charge_e": -0.23}, {"ligand": "NH3", "count": 1, "distances_Å": {"Re–N": 2.204}, "bond_order": 0.43, "relaxed_force_constant_N_per_m": 160, "ligand's_intrinsic_charge_e": 0.27}], "angles_degrees": {"C–Re–C": [89], "C–Re–Cp": [125], "C–Re–N": [92], "Cp–Re–N": [123]}, "centre's_charge_e": {"intrinsic": 0.56, "Bader": 1.16}, "dipole_moment_D": 6.32, "highest_filled_level_eV": -5.43, "orbital_gap_eV": 4.4, "zero_point_energy_kJ_per_mol": 371.8, "entropy_at_298_K_J_per_mol_K": 444, "strongest_harmonic_infrared_bands_[cm⁻¹,km/mol]": [[808, 32], [1253, 111], [1969, 1296], [2029, 1062], [3618, 34]], "atoms_Å": "Re 0.000 0.000 0.000; C -0.705 0.011 2.194; C 0.265 -1.018 1.958; C 1.492 -0.393 1.598; C 1.290 1.026 1.609; C -0.067 1.252 1.949; H -1.722 -0.131 2.519; H 0.110 -2.076 2.090; H 2.427 -0.897 1.410; H 2.036 1.781 1.419; H -0.539 2.221 2.025; C 1.238 -0.246 -1.398; O 2.059 -0.427 -2.199; C -1.057 -1.379 -0.730; O -1.688 -2.277 -1.106; N -1.093 1.546 -1.128; H -0.627 2.445 -1.097; H -1.164 1.282 -2.102; H -2.037 1.675 -0.785"}}, {"species": "ReCp(CO)(NH3)", "name": "ammine(carbonyl)(cyclopentadienyl)rhenium", "formula": "C6H8NORe", "spin": "singlet", "spins_tried": ["singlet", "triplet", "quintet"], "electronic_energies_of_other_low_spins_over_this_one_kJ_per_mol": {"triplet": {"ωB97M-V": 28.7, "PBE0-D3(BJ)": 29.8, "r²SCAN-D4": 27.7, "ωB97M(2)": 50.1}}, "starts_relaxed": {"by the learned potential": 58, "by DFT, until clearly higher": 6}, "in_PBE0-D3(BJ)": {"bonds_to_the_centre": [{"ligand": "Cp", "count": 1, "binds": "by 5 of its 5 possible donor atoms", "distances_Å": {"Re–C": [2.172, 2.172, 2.193, 2.255, 2.255]}, "sum_of_those_bonds'_orders": 2.11, "ligand's_intrinsic_charge_e": -0.3}, {"ligand": "CO", "count": 1, "distances_Å": {"Re–C": 1.874}, "bond_order": 1.42, "relaxed_force_constant_N_per_m": 401, "ligand's_intrinsic_charge_e": -0.28}, {"ligand": "NH3", "count": 1, "distances_Å": {"Re–N": 2.166}, "bond_order": 0.45, "relaxed_force_constant_N_per_m": 157, "ligand's_intrinsic_charge_e": 0.22}], "angles_degrees": {"C–Re–Cp": [122], "C–Re–N": [99], "Cp–Re–N": [139]}, "centre's_charge_e": {"intrinsic": 0.35, "Bader": 0.88}, "dipole_moment_D": 6.29, "highest_filled_level_eV": -4.7, "orbital_gap_eV": 3.22, "zero_point_energy_kJ_per_mol": 345.3, "entropy_at_298_K_J_per_mol_K": 408, "strongest_harmonic_infrared_bands_[cm⁻¹,km/mol]": [[1219, 183], [1639, 46], [1959, 1346], [3559, 49], [3582, 30]], "atoms_Å": "Re 0.000 0.000 0.000; C 1.197 0.978 -1.642; C 1.944 -0.053 -0.967; C 2.128 0.368 0.383; C 1.386 1.569 0.579; C 0.858 1.964 -0.702; H 0.924 0.968 -2.686; H 2.391 -0.918 -1.429; H 2.670 -0.171 1.143; H 1.337 2.143 1.490; H 0.275 2.854 -0.889; C 0.046 -1.288 1.361; O 0.263 -2.040 2.225; N -2.081 -0.168 -0.576; H -2.643 0.006 0.253; H -2.415 0.431 -1.322; H -2.245 -1.136 -0.842"}}, {"species": "CO", "name": "carbon monoxide", "formula": "CO", "smiles": "[C-]#[O+]", "spin": "singlet"}], "run_times": ["search over shapes, conformers and spins, with the learned potential OrbMol-v2, 3 runs (2 to 19 atoms): 11 to 158 s each on 4 vCPUs (AMD EPYC, Intel Xeon).", "PBE0-D3(BJ) relaxations and vibrations, in the DFT code, 2 runs (17 to 19 atoms): 1,768 to 2,897 s each on 8 vCPUs (AMD EPYC).", "single points in four functionals, with PBE0's charges and bond orders, in the DFT code, 3 runs (17 to 19 atoms): 413 to 1,093 s each on 8 vCPUs (AMD EPYC).", "PBE0-D3(BJ) relaxations and vibrations, in the DFT code (2 atoms): 6 s on 4 vCPUs (AMD EPYC).", "single points in four functionals, with PBE0's charges and bond orders, in the DFT code (2 atoms): 9 s on 4 vCPUs (AMD EPYC).", "PBE0 single points without and with spin–orbit coupling, in the DFT code, 2 runs (17 to 19 atoms): 30 to 45 s each on 8 vCPUs (AMD EPYC).", "CCSD(T) in a triple-zeta basis, and MP2 in a quadruple-zeta one, in the DFT code (19 atoms): 31 s on one H200.", "CCSD(T) in a triple-zeta basis, and MP2 in a quadruple-zeta one, in the DFT code (17 atoms): 546 s on 32 vCPUs (AMD EPYC).", "PBE0 single points without and with spin–orbit coupling, in the DFT code (2 atoms): 3 s on 4 vCPUs (AMD EPYC).", "CCSD(T) in a triple-zeta basis, and MP2 in a quadruple-zeta one, in the DFT code (2 atoms): 3 s on 4 vCPUs (AMD EPYC).", "PBE0-D3(BJ) single points of the two unrelaxed fragments, in the DFT code (17 atoms): 114 s on 8 vCPUs (AMD EPYC)."]}